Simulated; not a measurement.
{"formula": "Sc3Pt2Sn3", "space_group": "P-62m", "property": "optical response and colour of a metal", "method": {"name": "r²SCAN", "program": "dft", "known_error": "In our tests on 21 metals, its reflectance near 633 nm missed the measured one by 4 percentage points in the median, but by 19 to 28 in copper, TiN and AuAl₂, and in an earlier test by 38 in VN."}, "notes": ["The spectrum is that of independent particles, without local fields or spin–orbit coupling. The free electrons' damping isn't calculated, but taken as 0.1 eV. The transitions between bands are smeared by 0.1 eV, and their lifetimes, which would smooth peaks and dips, are left out.", "A reflectance is a flat surface's at normal incidence, and the colour is that of its mirror reflection in daylight. They and ε are means over polarisations. The film is free-standing and has that mean ε, and the sunlight is AM1.5G. The sphere is far smaller than the wavelength, and a value for a range is a mean over photon energy.", "The lowest plasmon is taken as the first energy at which ε₁ rises through zero with an ε₂ under 2, or under 5 if that zero is sharp. The strongest peak of energy loss can lie far higher. Over 8 eV ε₁ often grazes zero, so the plasmon can be many eV wide, and another zero could have counted. Its energy hasn't been tested against measurement."], "structure": {"cell": {"a": 7.47, "c": 3.374}, "sites": [["Sc", "3f", 0.4018, 0, 0], ["Pt", "2d", "1/3", "2/3", 0.5], ["Sn", "3g", 0.751, 0, 0.5]], "relaxed_in": "r²SCAN", "starting_structure": "a calculated one from the Alexandria database"}, "values": {"unscreened_plasma_energy_of_free_electrons_eV": 4.44, "least_unscreened_plasma_energy_over_polarisations_eV": 3.49, "polarisation_of_plasmon_and_onset": "along c", "lowest_plasmon_eV": 13.08, "interband_onset_eV": null, "reflectance_percent": {"450 nm": 53, "550 nm": 54, "633 nm": 58, "650 nm": 58}, "permittivity_at_633_nm": {"ε1": -0.12, "ε2": 22}, "interband_ε2": {"0.5 eV": 51, "0.75 eV": 77, "1 eV": 46, "1.25 eV": 28, "1.5 eV": 23, "2 eV": 22, "3 eV": 15, "5 eV": 9.2}, "plasmonic_quality_−ε1/ε2_at_633_nm": 0.01, "colour_CIELAB": {"L*": 79, "a*": 1, "b*": 2, "C*": 3}, "sunlight_absorbed_by_an_opaque_piece_percent": 38, "daylight_through_a_10_nm_film_percent": 22, "width_of_hyperbolic_range_eV": 0.0, "absorption_of_a_small_sphere_in_water_um2_per_um3": {"400 to 700 nm": 15, "700 to 1350 nm": 4.5}, "mean_interband_ε2_from_800_to_2500_nm": 46}, "ground_state": {"method": "r²SCAN", "program": "dft", "energy_above_hull_meV_per_atom": 49, "magnetic_order": "none"}, "notes_on_the_results": {"notes": ["The free electrons' plasma energy is 4.44 eV (3.5 across c and 5.9 along c). The plasmon is given for light polarised along c, where the crystal conducts best. With the transitions between bands, the lowest plasmon lies at 13.08 eV, where that polarisation's ε₁ rises through zero and ε₂, with the free electrons' part, is 1.1.", "Up to 8 eV, the mean ε₂ of the transitions between bands has a local peak of 79 at 0.7 eV. For light polarised along c, the ε₂ of the transitions between bands is already over 1 at 0.3 eV, the lowest energy that is looked at, so no onset is given. A clear window, in which it stays under 1 just above the plasmon, is looked for only where the plasmon lies under 5 eV.", "At 633 nm, by axis, ε is 3.4 + 27i across c and −7.1 + 13i along c. Depending on the polarisation, it reflects 56% across c and 60% along c, a contrast of 4 points.", "The absorption of a small sphere of it in water has no strong, clear peak between 0.5 and 5 eV, but rises to 60 μm² per μm³ by 5 eV. The sphere's plasmon needs ε₁ near −3.5 and a small ε₂.", "From 1.36 eV to 2.11 eV, ε₁ is negative for one polarisation and positive for another, and that is the widest of several such stretches. But to count as hyperbolic it has to be larger in size than ε₂ in both, and no such range is 0.05 eV wide. Within that stretch it comes nearest at 1.68 eV, where ε is 4.2 + 26i across c and −11 + 15i along c."]}, "run_times": {"this_property": ["r²SCAN single point with independent-particle optics (8 atoms, 468 k-points, 132 bands, k·p interpolation between the k-points): 1.8 min on 4 vCPUs (AMD EPYC)."]}}